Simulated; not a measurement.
{"material": "amorphous SiO₂/largely crystalline HfO₂ with an oxide layer of 50% Lu and 50% Nd", "family": "dipole layers between amorphous silica and largely crystalline hafnia", "design": {"dopant": "Lu", "codopant": "Nd", "share": 50}, "added_cations_1e14_per_cm2": {"Lu": 3.63, "Nd": 3.63}, "method": "Learned potentials made this structure. NEP89 quenched the two films, and PET-MAD relaxed them, and then, with every mass set to 25 u, melted the middle of the stack at 5000 K, held it at 3200 K for 4.5 ps, cooled it to 1400 K in 9 ps and then to 100 K, and relaxed it. r²SCAN in our DFT code at 500 eV (PAW, Γ point, dipole correction) then relaxed it for up to 12 steps, towards 0.12 eV/Å. Atoms tagged 0 stayed where the potentials put them, and those tagged 2 moved as one body. The undoped stacks' and crystalline oxides' values were calculated beforehand in our DFT code, with the same PAW files. A threshold shift is the vacuum step of a blank, which is the same stack with a layer of HfO₂, less this stack's. The learned potential is poor for open 4f shells, so it melted La in place of Nd, and only the DFT relaxation tells the two apart. There Nd is trivalent, with its 4f electrons held in the core, so their levels are left out of the gap.", "check_against_measurements": "This method missed its check: for six elements, differences between mean shifts were 0.32 V off, where 0.25 was allowed and predicting no change gives 0.44. That supports a large change's direction, and not its size. The other quantities are unchecked. No measured shift was compared for Lu. No measured shift was compared for Nd.", "limits": "There is no silicon channel, gate metal or fixed charge, and the layer was put at the interface by hand. The potentials have no explicit long-range electrostatics. PET-MAD's energies favour large dipoles more than r²SCAN's do, so it probably exaggerates differences between layers. The slab's free faces can set its gap. The melt's height is fixed by an assumed volume for each oxide, which the added thickness mostly repeats.", "note": "This is one small glass. Its step scatters from glass to glass by 0.6 to 1.2 V, depending on the layer, so only the mean of many is a prediction. A state's shares are as our DFT code divides it among the atoms, and another division would give other shares.", "caution": "Some of these results are doubtful; see the notes after them.", "zero_of_the_shifts": "The blank only adds HfO₂ to HfO₂, which should shift nothing, yet its vacuum step lies 0.26 ± 0.05 V from that of the stack with no layer, for an unknown cause. So the zero of these shifts is unsure by about that much, and those from the blank were mostly more negative than the measured ones.", "threshold_shift_of_all_cells_V": {"mean": -0.295, "standard_error": 0.064, "cells": 128, "mean_from_the_stack_with_no_layer": -0.03}, "r2SCAN": {"vacuum_step_hafnia_less_silica_eV": -1.782, "slab_gap_eV": 4.001, "highest_filled_state_shares": {"Si": 0.01, "O": 0.92, "Hf": 0.01, "Nd": 0.02, "Lu": 0.04}, "lowest_empty_state_shares": {"Si": 0.0, "O": 0.39, "Hf": 0.61, "Nd": 0.0, "Lu": 0.0}, "threshold_shift_V": 0.389, "largest_force_left_eV_per_angstrom": 0.108, "dopants": {"Lu": {"effective_coordination_number": 5.13, "oxygen_bond_angstrom": 2.212, "share_of_its_oxygens_on_Si": 0.4, "share_of_its_oxygens_on_Hf": 0.45}, "Nd": {"effective_coordination_number": 5.55, "oxygen_bond_angstrom": 2.408, "share_of_its_oxygens_on_Si": 0.48, "share_of_its_oxygens_on_Hf": 0.38}}, "Si_O_Si_bridges": 42, "oxygens_on_one_Si": 12, "O_O_bonds": 0}, "structure_from_the_learned_potentials": {"cell_angstrom": [10.5, 10.5, 29.0], "elements": "Si O O O O O O O O O Si Si O Si O O O O O Si O O Si Si Si O O Si O O O O O Si Si Si Si O O O Si O Si O O Si O Si O O O O O O O Si Si O O Si O Si Si O O Si O O O O O Si Hf Hf O Hf Hf O O O Hf O Hf O O O O O O O O O O O Hf Hf O O O O O O O O O O O Hf O O O Hf O Hf Hf O Hf O O Hf O Hf Hf O O Hf O O Hf O O Hf Hf O Hf O O O Hf O Hf O O Hf Nd O Lu O O O O Nd Lu O O Nd Nd O O O O Lu O Lu", "tags": "01001000000011111010000110011010001111010101011010101011001001100001111011121212221222222221112211222112122112121211121212221112211121211112122111111111111111111111", "positions_angstrom": [[1.001, 0.464, 6.09], [0.705, 9.832, 10.083], [0.733, 9.462, 5.463], [10.414, 1.648, 5.748], [2.672, 9.672, 11.826], [9.079, 9.995, 8.427], [3.467, 5.588, 7.302], [7.79, 6.24, 5.102], [2.524, 7.428, 5.477], [0.857, 7.606, 7.415], [3.625, 1.691, 6.553], [9.263, 5.832, 5.684], [5.308, 3.76, 18.213], [3.7, 8.814, 10.879], [5.653, 1.749, 14.042], [8.806, 4.206, 9.902], [7.347, 6.996, 11.913], [1.061, 4.887, 7.651], [0.142, 10.345, 12.692], [0.24, 6.236, 8.044], [2.949, 3.075, 7.04], [9.174, 3.035, 7.781], [0.988, 7.881, 5.812], [5.749, 5.817, 15.519], [2.187, 4.119, 10.912], [4.939, 6.402, 5.153], [7.831, 2.153, 5.724], [9.806, 2.96, 10.593], [0.326, 6.509, 9.637], [4.55, 7.909, 7.234], [4.853, 1.859, 9.873], [6.599, 3.22, 7.781], [0.977, 0.293, 7.696], [2.572, 4.368, 7.914], [6.337, 0.446, 13.306], [10.443, 0.218, 8.974], [1.392, 6.922, 10.795], [7.361, 9.022, 10.284], [10.41, 6.859, 5.092], [2.719, 7.676, 10.227], [3.802, 6.824, 6.269], [5.587, 9.658, 13.898], [9.294, 2.764, 6.158], [7.419, 2.31, 9.926], [5.089, 1.95, 5.886], [6.417, 7.801, 10.891], [2.96, 4.246, 9.473], [7.906, 3.385, 8.758], [0.754, 3.593, 10.455], [3.947, 0.714, 7.787], [9.359, 2.827, 12.13], [9.305, 6.053, 7.309], [9.989, 1.554, 9.773], [6.349, 5.993, 7.264], [1.921, 5.609, 11.553], [6.103, 2.154, 10.863], [7.565, 9.588, 8.757], [6.233, 4.165, 5.327], [0.651, 7.948, 11.86], [6.339, 5.727, 5.657], [6.504, 0.295, 8.532], [4.944, 0.505, 8.993], [1.045, 9.569, 11.647], [2.498, 0.951, 5.642], [7.126, 8.416, 7.738], [6.422, 2.822, 6.194], [9.533, 4.225, 5.432], [9.886, 9.846, 15.368], [5.853, 7.026, 9.55], [5.926, 3.448, 11.794], [4.355, 9.706, 9.72], [5.906, 7.376, 7.969], [1.809, 2.578, 19.825], [8.833, 2.781, 19.598], [8.438, 1.754, 17.778], [8.884, 6.997, 23.479], [5.544, 8.213, 19.813], [1.88, 8.252, 21.895], [3.592, 9.144, 19.943], [1.884, 0.277, 22.09], [3.633, 9.664, 22.379], [5.383, 8.252, 21.897], [5.536, 9.24, 15.839], [0.136, 5.848, 23.903], [3.633, 3.041, 23.85], [8.883, 5.525, 22.093], [0.133, 8.287, 23.852], [5.382, 3.001, 21.894], [7.129, 3.04, 23.849], [7.132, 8.29, 23.855], [3.634, 0.601, 23.903], [9.098, 4.374, 18.115], [2.18, 6.451, 18.796], [0.26, 2.047, 15.605], [3.633, 4.412, 22.379], [0.133, 9.662, 22.381], [3.426, 3.107, 15.317], [7.917, 0.159, 13.532], [0.134, 3.039, 23.848], [7.132, 0.6, 23.908], [1.884, 3.002, 21.894], [7.114, 9.598, 20.248], [0.241, 4.212, 20.188], [3.634, 5.85, 23.906], [5.257, 1.166, 18.208], [8.882, 8.252, 21.897], [5.385, 0.276, 22.089], [1.792, 3.032, 16.32], [0.672, 4.818, 16.441], [5.382, 5.526, 22.09], [4.898, 6.441, 19.329], [7.133, 9.662, 22.383], [2.067, 3.892, 18.249], [1.885, 6.997, 23.477], [5.269, 2.555, 19.821], [8.843, 9.576, 18.178], [7.146, 0.222, 18.38], [8.882, 0.276, 22.094], [3.808, 9.978, 16.359], [5.384, 1.747, 23.477], [7.19, 4.107, 20.253], [8.883, 1.748, 23.479], [5.383, 6.997, 23.479], [7.132, 5.851, 23.903], [3.461, 1.441, 19.937], [3.408, 0.078, 18.18], [7.136, 1.638, 19.925], [0.134, 0.6, 23.904], [1.884, 1.749, 23.477], [7.353, 7.17, 19.85], [4.51, 5.698, 16.584], [1.677, 8.237, 19.646], [7.132, 4.413, 22.379], [1.617, 9.455, 18.125], [0.134, 4.413, 22.378], [3.66, 4.068, 20.241], [0.052, 1.683, 19.54], [0.145, 9.357, 20.353], [8.912, 8.429, 19.791], [1.886, 5.527, 22.087], [0.43, 5.282, 18.46], [3.629, 8.291, 23.849], [8.882, 3.002, 21.895], [3.756, 5.165, 18.401], [6.315, 2.472, 16.108], [7.018, 4.953, 16.183], [4.368, 3.381, 13.412], [5.532, 5.065, 14.097], [5.001, 8.207, 11.631], [10.235, 7.083, 19.05], [8.234, 3.017, 14.654], [7.023, 5.484, 18.48], [9.139, 4.563, 15.689], [6.833, 0.169, 16.283], [9.0, 6.033, 14.216], [9.105, 8.507, 13.816], [7.747, 4.824, 12.633], [2.024, 1.474, 17.654], [2.884, 3.243, 12.019], [6.226, 7.36, 15.498], [6.171, 0.777, 11.724], [9.593, 1.41, 13.858], [5.77, 9.015, 18.022], [10.398, 0.305, 17.186]]}, "structure_after_r2SCAN": {"cell_angstrom": [10.5, 10.5, 29.0], "elements": "Si O O O O O O O O O Si Si O Si O O O O O Si O O Si Si Si O O Si O O O O O Si Si Si Si O O O Si O Si O O Si O Si O O O O O O O Si Si O O Si O Si Si O O Si O O O O O Si Hf Hf O Hf Hf O O O Hf O Hf O O O O O O O O O O O Hf Hf O O O O O O O O O O O Hf O O O Hf O Hf Hf O Hf O O Hf O Hf Hf O O Hf O O Hf O O Hf Hf O Hf O O O Hf O Hf O O Hf Nd O Lu O O O O Nd Lu O O Nd Nd O O O O Lu O Lu", "tags": "01001000000011111010000110011010001111010101011010101011001001100001111011121212221222222221112211222112122112121211121212221112211121211112122111111111111111111111", "positions_angstrom": [[1.001, 0.464, 6.09], [0.728, 9.814, 10.062], [0.733, 9.462, 5.463], [10.414, 1.648, 5.748], [2.716, 9.674, 11.817], [9.079, 9.995, 8.427], [3.467, 5.588, 7.302], [7.79, 6.24, 5.102], [2.524, 7.428, 5.477], [0.857, 7.606, 7.415], [3.625, 1.691, 6.553], [9.263, 5.832, 5.684], [5.606, 3.82, 18.131], [3.745, 8.803, 10.881], [5.873, 1.833, 14.029], [8.818, 4.193, 9.916], [7.398, 6.942, 11.862], [1.061, 4.887, 7.651], [0.191, 10.336, 12.663], [0.24, 6.236, 8.044], [2.949, 3.075, 7.04], [9.174, 3.035, 7.781], [0.988, 7.881, 5.812], [6.044, 5.899, 15.474], [2.225, 4.125, 10.937], [4.939, 6.402, 5.153], [7.831, 2.153, 5.724], [9.826, 2.937, 10.599], [0.339, 6.505, 9.642], [4.55, 7.909, 7.234], [4.881, 1.867, 9.882], [6.599, 3.22, 7.781], [0.977, 0.293, 7.696], [2.572, 4.368, 7.914], [6.45, 0.482, 13.282], [10.45, 0.207, 8.969], [1.42, 6.918, 10.787], [7.366, 9.013, 10.28], [10.41, 6.859, 5.092], [2.753, 7.668, 10.234], [3.802, 6.824, 6.269], [5.615, 9.745, 13.864], [9.294, 2.764, 6.158], [7.465, 2.268, 9.887], [5.089, 1.95, 5.886], [6.448, 7.774, 10.881], [2.951, 4.25, 9.476], [7.906, 3.385, 8.758], [0.783, 3.562, 10.551], [3.947, 0.714, 7.787], [9.343, 2.8, 12.128], [9.305, 6.053, 7.309], [10.026, 1.553, 9.761], [6.349, 5.993, 7.264], [1.924, 5.612, 11.571], [6.16, 2.161, 10.835], [7.565, 9.588, 8.757], [6.233, 4.165, 5.327], [0.684, 7.951, 11.856], [6.339, 5.727, 5.657], [6.504, 0.295, 8.532], [4.949, 0.512, 8.994], [1.096, 9.569, 11.617], [2.498, 0.951, 5.642], [7.126, 8.416, 7.738], [6.422, 2.822, 6.194], [9.533, 4.225, 5.432], [10.033, 9.94, 15.317], [5.854, 7.015, 9.546], [6.05, 3.488, 11.738], [4.38, 9.704, 9.721], [5.906, 7.376, 7.969], [2.086, 2.622, 19.744], [9.093, 2.822, 19.51], [8.644, 1.847, 17.682], [9.179, 7.006, 23.413], [5.842, 8.239, 19.738], [2.175, 8.26, 21.829], [3.88, 9.177, 19.894], [2.178, 0.285, 22.023], [3.928, 9.672, 22.312], [5.678, 8.26, 21.831], [5.747, 9.305, 15.78], [0.431, 5.856, 23.836], [3.928, 3.049, 23.784], [9.178, 5.533, 22.027], [0.428, 8.296, 23.785], [5.676, 3.01, 21.827], [7.424, 3.048, 23.783], [7.427, 8.298, 23.788], [3.929, 0.609, 23.837], [9.366, 4.45, 18.079], [2.476, 6.502, 18.729], [0.496, 2.108, 15.548], [3.928, 4.421, 22.312], [0.428, 9.671, 22.315], [3.693, 3.194, 15.322], [8.018, 0.096, 13.482], [0.428, 3.048, 23.782], [7.427, 0.609, 23.842], [2.178, 3.011, 21.827], [7.394, 9.632, 20.181], [0.551, 4.252, 20.129], [3.929, 5.858, 23.84], [5.518, 1.253, 18.133], [9.177, 8.26, 21.831], [5.68, 0.285, 22.023], [2.038, 3.088, 16.274], [0.931, 4.881, 16.395], [5.677, 5.535, 22.024], [5.216, 6.461, 19.254], [7.427, 9.671, 22.317], [2.347, 3.951, 18.183], [2.179, 7.005, 23.411], [5.543, 2.601, 19.749], [9.121, 9.663, 18.121], [7.399, 0.272, 18.295], [9.177, 0.284, 22.028], [4.023, 10.018, 16.319], [5.678, 1.756, 23.411], [7.467, 4.121, 20.197], [9.178, 1.756, 23.412], [5.677, 7.006, 23.413], [7.426, 5.859, 23.837], [3.74, 1.485, 19.887], [3.683, 0.117, 18.135], [7.41, 1.661, 19.858], [0.428, 0.608, 23.838], [2.179, 1.758, 23.41], [7.662, 7.235, 19.682], [4.786, 5.805, 16.516], [1.961, 8.281, 19.582], [7.426, 4.422, 22.312], [1.897, 9.507, 18.077], [0.429, 4.422, 22.312], [3.955, 4.106, 20.164], [0.312, 1.741, 19.438], [0.438, 9.409, 20.295], [9.211, 8.495, 19.715], [2.181, 5.536, 22.02], [0.717, 5.344, 18.41], [3.924, 8.299, 23.782], [9.177, 3.01, 21.828], [4.043, 5.223, 18.316], [6.556, 2.553, 16.082], [7.296, 5.051, 16.18], [4.556, 3.454, 13.374], [5.831, 5.081, 14.083], [5.041, 8.191, 11.638], [10.545, 7.151, 18.998], [8.42, 3.066, 14.666], [7.285, 5.478, 18.454], [9.397, 4.621, 15.627], [7.033, 0.246, 16.21], [9.198, 6.074, 14.136], [9.282, 8.519, 13.745], [7.875, 4.82, 12.604], [2.304, 1.537, 17.608], [2.998, 3.3, 12.04], [6.506, 7.447, 15.4], [6.243, 0.803, 11.711], [9.682, 1.39, 13.897], [5.988, 9.105, 17.969], [10.675, 0.36, 17.104]]}, "notes_on_the_results": {"known_limit": "Where our DFT code holds a lanthanide's 4f shell in the core, it uses pslibrary's PAW files with an added f projector. That projector was set by agreement with VASP, so a repeat in VASP isn't wholly independent. "}, "run_times": ["melt and quench of 2 cells with the learned potential PET-MAD, 64 runs (164 atoms): 2,451 to 6,297 s each on 4 vCPUs (AMD EPYC, Intel Xeon).", "r²SCAN relaxation in our DFT code, 128 runs (164 atoms): 128 to 1,250 s each on 16 vCPUs (AMD EPYC, Intel Xeon).", "HSE06 single point in our DFT code, 4 runs (164 atoms): 422 to 1,020 s each on 16 vCPUs (AMD EPYC, Intel Xeon)."]}